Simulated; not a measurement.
{"formula": "K3Y3NpS8", "space_group": "R-3m", "property": "magnetic ground state among collinear orders", "method": {"name": "r²SCAN+rVV10", "program": "dft", "known_error": "On compounds of Ce, Yb and the actinides in our tests, it told rightly whether a magnet has a net moment or is an antiferromagnet in 29 of 41, and gave moments to 30 of 43 that have no magnetic order."}, "notes": ["The moments are spins alone, and a site's is that within a sphere whose radius is about 0.4 of its atom's shortest bond.", "A partly filled 5f shell has several states in r²SCAN, and a calculation can end in one that is up to 0.1 eV per atom above the lowest, with another gap and another ranking of the magnetic orders.", "The moments on neptunium are the spins alone, without the orbital moment, which opposes the spin and is usually as large or larger. The real moments on neptunium, and their order, may be quite different, or they may vanish.", "r²SCAN puts the filled 5f levels of neptunium too high and the empty ones too low, so the real gap may be much wider than r²SCAN's."], "caution": "Some of these results are doubtful; see the notes after them.", "values": {"magnetic_order": "antiferromagnetic", "kind_of_order_is_decided_in_this_method": true, "net_moment_μB_per_formula_unit": 0.0, "site_moments_μB": {"Np": [2.94, -2.94]}, "list_of_orders": [{"order": "the ground state's order (spins opposed in 2/3 of the Np–Np pairs at 8.01 Å and 1/3 at 8.68 Å)", "energy_meV_per_magnetic_atom": -0.8}, {"order": "spins opposed in 2/3 of the Np–Np pairs at 8.01 Å and 2/3 at 8.68 Å", "energy_meV_per_magnetic_atom": -0.7}, {"order": "spins opposed in none of the Np–Np pairs at 8.01 Å and all at 8.68 Å", "energy_meV_per_magnetic_atom": 0.0}, {"order": "parallel spins", "energy_meV_per_magnetic_atom": 0}]}, "structure": {"cell": {"a": 8.013, "c": 22.043}, "sites": [["K", "9d", 0.5, 0, 0.5], ["Y", "9e", 0.5, 0, 0], ["Np", "3a", 0, 0, 0], ["S", "6c", 0, 0, 0.2658], ["S", "18h", 0.1642, 0.8358, 0.0664]], "relaxed_in": "r²SCAN+rVV10", "starting_structure": "a calculated one from the Alexandria database"}, "ground_state": {"method": "r²SCAN+rVV10", "program": "dft", "energy_above_hull_meV_per_atom": null}, "notes_on_the_results": {"notes": ["By their coarse meshes of k-points, the list's energies can be several meV off.", "Spins are opposed in 2/3 of the Np–Np pairs at 8.01 Å and in 1/3 at 8.68 Å. The spins form alternating (101) layers, 6.6 Å apart. With its spins parallel, the net moment is 3.00 μB per formula unit, which counts the spin outside the spheres too. The spins lie 8.0 Å or more apart and hardly couple, so they would be paramagnetic at all but the lowest temperatures.", "This is the lowest state found from five collinear starts. The list's distances and energies, per Np, are from rougher runs with fewer k-points, on the structure relaxed from parallel spins. With the full k-points, and relaxed only where that promised a gain, this state lies 0.7 meV per Np below parallel spins. Relaxing this order promised next to no gain, so its structure is the one to which the parallel start relaxed. The list leaves out the state without moments, which lies at +2204.", "The gap can differ in other magnetic orders that lie close in energy.", "The f electrons can settle in several states here, and a plain start needn't reach the lowest. So after a first relaxation and search of the magnetic orders, the DFT code searched for it, on coarse settings and with no symmetry imposed. The r²SCAN+rVV10 structure and order were then found again, starting from that search's orbitals. A lower state may still exist, as in a larger cell. The starts and orders that this record tells of are the second search's. Each search of the orbitals was also tried with a negligible U, of 10⁻⁶ eV, which can change where it ends. The crystal isn't compared with competing phases, since their orbitals weren't searched in that way. The ground state wasn't run with spin–orbit coupling."]}}